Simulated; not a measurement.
{"formula": "SnS2", "space_group": "P-3m1", "property": "barrier to an ion's migration", "of": {"ion": "S", "charge": -2, "mechanism": "vacancy", "path": "the easiest"}, "method": {"name": "HSE06 in a supercell, on paths from nudged elastic bands in the learned potential PET-MAD", "program": "The DFT code, with UPET 0.3.1 and ASE 3.30 for the paths", "known_error": "In our tests on 21 barriers of charged defects in insulators, nearly all of them vacancies, HSE06 missed the measured one by 0.16 eV on average and was too low in 17, where r²SCAN missed by 0.13 eV."}, "notes": ["The barrier is the least energy, above the lowest form of one isolated vacancy, at which the hops that were found join into an endless path. The energy to make the vacancy, its binding to other defects, and zero-point motion are left out.", "The potential's own figures and the size corrections come from structures that the learned potential PET-MAD relaxed and DFT didn't. The potential was trained on r²SCAN, and has no notion of charge.", "Each energy has its own size correction, for the strain between the defect and its periodic copies, which the potential finds in a cell of 324 atoms.", "HSE06 samples the supercell's whole zone with one special k-point.", "The limiting hop is that of DFT's path, and needn't be the one that sets the potential's own barrier.", "The search follows a limited number of forms and hops, and can miss a lower path.", "Fixed settings of the search for hops, unless a run says otherwise: BFGS relaxes the defect's forms to 0.015 eV/Å or for 150 steps, whichever comes first. Each hop is first relaxed halfway along, in up to 5 of the roomiest ways past the atoms in between. Only hops that may bear on a barrier, and a few more, get a band, by one of those ways. Another way gets one only if its middle lies below that band's top, so a lower way can be missed. A band starts with 5 to 9 images between its ends, and has springs of 1 eV/Å² and the improved tangent. FIRE moves it to 0.3 eV/Å or for 25 steps, and then, with its top image climbing and looser limits for the others, to 0.04 eV/Å or for 80 steps. A band that passes a resting place is split there. A top image that hasn't settled is then moved on its own, by BFGS. A hop is given up if its ends relax to other places, if over 0.12 eV/Å is left on its top image, or if an atom jumps over 2.2 Å between images. In a larger cell BFGS relaxes each form and saddle to 0.01 eV/Å or for 110 steps, with a saddle kept from moving along its band. Any band still running 120 minutes into the search is stopped, and so is any relaxation at 180 minutes.", "Fixed settings of DFT's correction of a hop: it takes up to 10 quasi-Newton steps, which start from the potential's force constants and move no atom over 0.2 Å. They end once the next is predicted to change the energy by under 0.02 eV, or 0.06 after the last that is allowed, and that change is added. A saddle whose first forces reach 0.15 eV/Å (rms) is also tested by a step off it, if any step is left. HSE06 takes its own such steps after the semilocal functional's, from that one's geometry and force constants wherever it has settled the cell.", "The values leave out spin–orbit coupling.", "The remaining notes are on the crystal's structure and ground state.", "The gap in r²SCAN+rVV10 is typically 20 to 30% too narrow, by our tests."], "caution": "Some of these results are doubtful; see the notes after them.", "structure": {"cell": {"a": 3.661, "c": 5.965}, "sites": [["Sn", "1a", 0, 0, 0], ["S", "2d", "1/3", "2/3", 0.2455]], "relaxed_in": "r²SCAN+rVV10", "starting_structure": "a measured one from the Crystallography Open Database"}, "values": {"barrier_eV": 1.19, "path_crosses_the_crystal": "in the ab plane", "hops_calculated_in_DFT": [{"between": "two S sites", "length_Å": 3.61, "saddle_above_the_lowest_form_eV": 1.19}, {"between": "two S sites", "length_Å": 3.66, "direction": "along a", "saddle_above_the_lowest_form_eV": 1.29}], "neighbours_of_the_moving_ion": {"at_the_limiting_saddle": "3 Sn at 2.35 to 2.66 Å and 2 S at 3.00 Å", "nearest_other_atom_there": "S at 3.75 Å", "nearest_Sn_there_had_they_not_moved": "1.88 to 2.54 Å", "nearest_Sn_when_it_is_on_its_lattice_site": "3 at 2.57 Å"}, "size_correction_in_the_barrier_eV": -0.08, "by_the_learned_potential_alone": {"barrier_eV": 1.36, "energies_along_the_limiting_hop_without_size_correction_eV": [0.0, 0.16, 0.69, 1.37, 1.54, 1.39, 0.72, 0.2, 0.02], "limiting_hop_bows_by_Å": 0.6}}, "ground_state": {"method": "r²SCAN+rVV10", "program": "dft", "energy_above_hull_meV_per_atom": 0, "magnetic_order": "none"}, "notes_on_the_results": {"notes": ["The supercell has 54 atoms and repeats every 11.0 Å, with the crystal's lattice held. The vacancy is made by removing S²⁻, against a uniform background charge, so no polaron goes with it. The lattice is r²SCAN+rVV10's, and HSE06's own could give another barrier. Nothing is added to HSE06 for the dispersion forces that the ground state's method has. The potential has no notion of charge, so its own energies may be those of another charge.", "For comparison, r²SCAN+rVV10 by the DFT code puts the limiting saddle 1.33 eV above the same form of the vacancy, with the same correction for the cell's size, where HSE06 has 1.19.", "On the vacancy as r²SCAN+rVV10 had relaxed it, HSE06 found forces of 0.22 eV/Å (rms), and took 1 step, which moved atoms by up to 0.04 Å. On the saddle as r²SCAN+rVV10 had relaxed it, HSE06 found forces of 0.22 eV/Å (rms), and took 2 steps, which moved atoms by up to 0.22 Å.", "Of 5 candidate hops, the potential has a finished band for 4. With no correction for the cell's size, it has the limiting hop's top at 1.54 eV. The lowest hops that this calculation left to the potential are one of 5.14 Å, with its top at 2.96 eV; one of 5.20 Å, at 3.52 eV. Those with no finished band include one of 3.70 Å, whose roughly relaxed middle lies at 2.66 eV.", "HSE06's barrier was sought only for the easiest path. In the semilocal functional, the easiest path takes 1.28 eV, and joining hops into one network in all three directions takes 2.11 eV without a size correction, by a calculation that rests partly on structures which only the potential PET-OMat relaxed.", "To the potential this lattice is squeezed, with a mean pressure of 1.0 GPa, which can shift its own values.", "In the supercell the potential has 1.46 eV for the saddle that limits its own easiest path, and on the same structures, with no atom moved, a second potential, PET-OMat, has 1.18 eV."]}, "run_times": {"this_property": ["HSE06 single point, 10 runs: from 6 s (3 atoms, 100 k-points) to 2.6 min (53 atoms, 1 k-point, charged cell) on 16 vCPUs, summing to 8.9 min.", "r²SCAN+rVV10 single point, 7 runs: from 5 s (3 atoms, 100 k-points) to 29 s (53 atoms, 1 k-point, charged cell) on 4 vCPUs (AMD EPYC), summing to 2.3 min.", "The learned potential PET-MAD, relaxations and nudged elastic bands for a vacancy's hops, then single points of the smaller cell in PET-OMat (53 atoms, at least 4 paths, minima and saddles relaxed again with 323 atoms): 12 min on 16 vCPUs (AMD EPYC).", "The learned potential PET-MAD, finite-difference Hessian to precondition DFT's steps, 3 runs (53 atoms): 24 to 31 s each on 4 vCPUs (Intel Xeon), summing to 84 s.", "Together these used 5.7 vCPU-hours."]}}